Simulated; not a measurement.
{"formula": "La3PdGe2", "space_group": "Pnma", "property": "electric field gradients and quadrupole couplings", "method": {"name": "r²SCAN", "program": "our DFT code", "known_error": "In our tests on 74 crystals, none a known magnet or with a U, 83 quadrupole couplings lay typically 10% from the measured ones, but small ones can be far off, and in four salts with nearly degenerate d orbitals Fe's Mössbauer splittings were mostly 1.6 to 3 times too large."}, "notes": ["The gradients are for atoms at rest. Vzz is the tensor's principal value of largest size. A coupling is the size of eQVzz/h, for the isotope's tabulated quadrupole moment Q (Stone, IAEA, INDC(NDS)-0833, 2021). A site's number counts its element's sites in the structure's order.", "The gradient at Pd is what is left of large parts that cancel. In our repeats of gradients over 0.3 × 10²¹ V/m² that passed our other checks, our DFT code's and VASP's sizes differed by over a quarter at 3 of 36 sites of Pd and 12 of 55 of Pt.", "The gradients are those of the magnetic state, whose order, uneven filling of the orbitals or slight distortion can give a site a gradient or an asymmetry that the structure's symmetry forbids. Where it makes a site's atoms differ, the largest is given. An NQR line leaves out the hyperfine field of that order, which would split it.", "The remaining notes are on the crystal's structure and ground state.", "r²SCAN can give a metal moments that are too large, or that the real one lacks, and can choose the wrong order."], "caution": "Some of these results are doubtful; see the notes after them.", "structure": {"cell": {"a": 12.162, "b": 4.472, "c": 12.121}, "sites": [["La", "4c", 0.0568, 0.25, 0.1308], ["La", "4c", 0.2184, 0.25, 0.8081], ["La", "4c", 0.3788, 0.25, 0.0566], ["Pd", "4c", 0.125, 0.25, 0.3736], ["Ge", "4c", 0.3093, 0.25, 0.4982], ["Ge", "4c", 0.4829, 0.25, 0.8115]], "relaxed_in": "r²SCAN", "starting_structure": "a calculated one from the Alexandria database"}, "values": {"sites": {"La1": {"Vzz_1e21_V_per_m2": 8.2, "asymmetry": 0.35, "Vzz_axis": "towards a neighbouring Ge", "isotope": "139La", "quadrupole_coupling_size_MHz": 40.9, "highest_NQR_line_MHz": 8.64}, "La2": {"Vzz_1e21_V_per_m2": 7.56, "asymmetry": 0.72, "Vzz_axis": "at 83° to its shortest bond (to Pd)", "isotope": "139La", "quadrupole_coupling_size_MHz": 37.7, "highest_NQR_line_MHz": 7.63}, "La3": {"Vzz_1e21_V_per_m2": 8.99, "asymmetry": 0.37, "Vzz_axis": "towards a neighbouring Ge", "isotope": "139La", "quadrupole_coupling_size_MHz": 44.8, "highest_NQR_line_MHz": 9.47}, "Pd": {"Vzz_1e21_V_per_m2": 20.4, "asymmetry": 0.19, "isotope": "105Pd", "quadrupole_coupling_size_MHz": 326, "highest_NQR_line_MHz": 97.1}, "Ge1": {"Vzz_1e21_V_per_m2": -5.4, "asymmetry": 0.58, "isotope": "73Ge", "quadrupole_coupling_size_MHz": 25.6, "highest_NQR_line_MHz": 4.15}, "Ge2": {"Vzz_1e21_V_per_m2": 4.68, "asymmetry": 0.42, "isotope": "73Ge", "quadrupole_coupling_size_MHz": 22.2, "highest_NQR_line_MHz": 3.65}}}, "ground_state": {"method": "r²SCAN", "program": "our DFT code", "energy_above_hull_meV_per_atom": 7, "magnetic_order": "ferromagnetic", "kind_of_order_is_decided_in_this_method": false}, "notes_on_the_results": {"notes": ["At Pd, Ge1 and Ge2, a coarser mesh of k-points may change the gradient by up to a quarter, or by 0.04 × 10²¹ V/m² where it is small.", "The remaining notes are on the crystal's structure and ground state.", "The magnetic order is undecided, since a rougher run with opposed spins, which are slight within the atomic spheres, ended near or below parallel spins and wasn't followed up."]}, "run_times": {"this_property": ["Our DFT code, r²SCAN single point with electric field gradients, 2 runs (24 atoms, spin-polarised): 2.9 min (288 k-points) and 3.1 min (144 k-points) on 16 vCPUs."]}}